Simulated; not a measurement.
{"formula": "Sr2Pt4Al3Si", "space_group": "P-4m2", "property": "optical response and colour of a metal", "method": {"name": "r²SCAN", "program": "dft", "known_error": "In our tests on 21 metals, its reflectance near 633 nm missed the measured one by 4 percentage points in the median, but by 19 to 28 in copper, TiN and AuAl₂, and in an earlier test by 38 in VN."}, "notes": ["The spectrum is that of independent particles, without local fields or spin–orbit coupling. The free electrons' damping isn't calculated, but taken as 0.1 eV. The transitions between bands are smeared by 0.1 eV, and their lifetimes, which would smooth peaks and dips, are left out.", "A reflectance is a flat surface's at normal incidence, and the colour is that of its mirror reflection in daylight. They and ε are means over polarisations. The film is free-standing and has that mean ε, and the sunlight is AM1.5G. The sphere is far smaller than the wavelength, and a value for a range is a mean over photon energy.", "The lowest plasmon is taken as the first energy at which ε₁ rises through zero with an ε₂ under 2, or under 5 if that zero is sharp. The strongest peak of energy loss can lie far higher. Over 8 eV ε₁ often grazes zero, so the plasmon can be many eV wide, and another zero could have counted. Its energy hasn't been tested against measurement."], "structure": {"cell": {"a": 4.409, "c": 9.954}, "sites": [["Sr", "2g", 0, 0.5, 0.2491], ["Pt", "1a", 0, 0, 0], ["Pt", "1b", 0.5, 0.5, 0], ["Pt", "2g", 0, 0.5, 0.6212], ["Al", "1c", 0.5, 0.5, 0.5], ["Al", "2g", 0, 0.5, 0.8765], ["Si", "1d", 0, 0, 0.5]], "relaxed_in": "r²SCAN", "starting_structure": "a calculated one from the Alexandria database"}, "values": {"unscreened_plasma_energy_of_free_electrons_eV": 4.58, "least_unscreened_plasma_energy_over_polarisations_eV": 2.9, "polarisation_of_plasmon_and_onset": "across c", "lowest_plasmon_eV": 12.38, "interband_onset_eV": null, "reflectance_percent": {"450 nm": 55, "550 nm": 60, "633 nm": 62, "650 nm": 63}, "permittivity_at_633_nm": {"ε1": -8.6, "ε2": 15}, "interband_ε2": {"0.5 eV": 90, "0.75 eV": 44, "1 eV": 32, "1.25 eV": 27, "1.5 eV": 17, "2 eV": 14, "3 eV": 6.6, "5 eV": 4.6}, "plasmonic_quality_−ε1/ε2_at_633_nm": 0.57, "colour_CIELAB": {"L*": 82, "a*": -2, "b*": 5, "C*": 5}, "sunlight_absorbed_by_an_opaque_piece_percent": 33, "daylight_through_a_10_nm_film_percent": 32, "width_of_hyperbolic_range_eV": 0.0, "absorption_of_a_small_sphere_in_water_um2_per_um3": {"400 to 700 nm": 27, "700 to 1350 nm": 5.1}, "mean_interband_ε2_from_800_to_2500_nm": 36}, "ground_state": {"method": "r²SCAN", "program": "dft", "energy_above_hull_meV_per_atom": 60, "magnetic_order": "none"}, "notes_on_the_results": {"notes": ["The free electrons' plasma energy is 4.58 eV (5.2 across c and 2.9 along c). The plasmon is given for light polarised across c, where the crystal conducts best. That polarisation's ε₁ first rises through zero at 4.79 eV, but with an ε₂ of 4.0 that is too damped to count as a plasmon. With such a loss a zero counts only if its width is under a fifth of its energy, and this one's width is 3.33 eV. The lowest zero that is sharp, or has little loss, is the plasmon at 12.38 eV.", "Up to 8 eV, the mean ε₂ of the transitions between bands has a local peak of 5.5 at 5.8 eV. For light polarised across c, the ε₂ of the transitions between bands is already over 1 at 0.3 eV, the lowest energy that is looked at, so no onset is given. A clear window, in which it stays under 1 just above the plasmon, is looked for only where the plasmon lies under 5 eV.", "At 633 nm, depending on the polarisation, it reflects 60% across c and 68% along c, a contrast of 8 points.", "Between 0.5 and 5 eV, a small sphere of it in water absorbs with its most prominent peak at 4.32 eV, where its cross-section for each volume is 69 μm² per μm³ and ε is −1.1 + 4.5i for the polarisation that absorbs most. The sphere's plasmon needs ε₁ near −3.5 and a small ε₂.", "From 6.22 eV to 7.22 eV, ε₁ is negative for one polarisation and positive for another, and that is the widest of several such stretches. But to count as hyperbolic it has to be larger in size than ε₂ in both, and no such range is 0.05 eV wide. Within that stretch it comes nearest at 6.89 eV, where ε is 0.47 + 3.8i across c and −0.49 + 3.8i along c."]}, "run_times": {"this_property": ["r²SCAN single point with independent-particle optics (10 atoms, 294 k-points, 147-point k-mesh for the optics, 144 bands, k·p interpolation between the k-points): 1.9 min on 4 vCPUs (AMD EPYC)."]}}